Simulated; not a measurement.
{"formula": "Sc5SiS4", "space_group": "I4/m", "property": "surface energy and work function", "of": {"face": "(1 1 0)", "termination": "ScS, with ScS at 1.16 Å and ScSi at 2.35 Å beneath it as cut"}, "method": {"name": "r²SCAN on a slab", "program": "dft", "known_error": "In our r²SCAN tests, work functions were 0.2 eV too low on average and up to 0.7 (37 faces of 16 crystals), and five elements' mean surface energies within 21% of measurement; compounds' are untested."}, "notes": ["The surface stress is rough: in our test on one face of a metal, it went from 0.8 to 1.9 N/m with the mesh and the thickness.", "The cut breaks 19.3 Sc–S (2.62 to 2.66 Å) bonds per nm², for the two new faces together.", "The slab is bare and stoichiometric. A learned potential (PET-OMat) chose its cut and starting positions, from which r²SCAN relaxed it. A reconstruction may have been missed, and no other thickness was tried."], "values": {"surface_energy_J_per_m2": 0.91, "work_function_eV": 2.69, "tensile_surface_stress_averaged_over_directions_N_per_m": 0.7, "outer_atoms_move_out_from_slab_middle_A": {"Sc": -0.19, "S": 0.09}}, "structure": {"cell": {"a": 8.34, "c": 5.26}, "sites": [["Sc", "2a", 0, 0, 0], ["Sc", "8h", 0.2035, 0.4022, 0], ["Si", "2b", 0, 0, 0.5], ["S", "8h", 0.0995, 0.6981, 0]], "relaxed_in": "r²SCAN", "starting_structure": "a calculated one from the Alexandria database", "slab": {"atoms": 30, "thickness_A": 17.7, "surface_cell": {"a": 5.26, "b": 6.46, "gamma": 66.0}}}, "ground_state": {"method": "r²SCAN", "program": "dft", "energy_above_hull_meV_per_atom": 2, "magnetic_order": "none"}, "run_times": {"this_property": ["The learned potential PET-OMat, first guess at the structure, which DFT may not use (10 atoms): 8 s on 4 vCPUs (AMD EPYC).", "The learned potential PET-OMat, screening and relaxations of candidate slabs, 3 runs (at most 112 atoms): from 31 s (1 face) to 2.6 min (14 faces) on 16 vCPUs (AMD EPYC), summing to 4.2 min.", "r²SCAN relaxation in a fixed cell, 4 runs (cell with vacuum): from 17 s (40 atoms, 25 k-points, 4 steps) to 84 s (60 atoms, 21 k-points, 5 steps) on 16 vCPUs (AMD EPYC), summing to 2.9 min.", "r²SCAN single point, 8 runs: from 12 s (10 atoms, 11×11×11 k-mesh) to 1.7 min (60 atoms, 44 k-points, cell with vacuum) on 16 vCPUs (AMD EPYC), summing to 5.6 min.", "Together these used 3.4 vCPU-hours.", "These runs were for 4 cuts of its faces together."]}}